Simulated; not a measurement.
{"formula": "Bi2ZnB2O7", "space_group": "Pba2", "property": "the gap and the moments in a hybrid functional", "method": {"name": "a hybrid functional, starting from the crystal as relaxed in r²SCAN", "program": "dft", "settings": {"hybrid": "r2SCAN0"}, "run_in": "r²SCAN0", "as_run": ["The DFT code calculated the crystal as relaxed in r²SCAN, with no atom moved, in r²SCAN0, which has 25% exact exchange at every range, with the rest of exchange and correlation from r²SCAN."], "in_general": "Bands and any moments are made self-consistent in the hybrid from the ground state's magnetic order, with atoms held and without spin–orbit coupling. The less a crystal screens, the more exact exchange it needs. In our tests against 125 nonmagnetic solids' measured gaps, HSE06 was mostly nearer where PBE0 gave under 5 eV, which averaged 0.5 too wide. PBE0 was nearer above. Beyond 6.5 eV both fell short. The DFT code gives the levels and the moments, and our own scripts find the band edges among them.", "caveats": ["Spin–orbit coupling, which is left out, may narrow this gap. In our tests on 266 insulators with bismuth, pooled over methods from PBE and r²SCAN to hybrids and G₀W₀, it took 0.45 eV off the gap in the median, and up to 1.7."]}, "notes": ["The DFT code calculated the crystal as relaxed in r²SCAN, with no atom moved, in r²SCAN0, which has 25% exact exchange at every range, with the rest of exchange and correlation from r²SCAN."], "structure": {"cell": {"a": 10.831, "b": 11.009, "c": 4.903}, "sites": [["Bi", "4c", 0.0155, 0.1873, 0.0023], ["Bi", "4c", 0.1801, 0.5326, 0], ["Zn", "4c", 0.2411, 0.2597, 0.5111], ["B", "4c", 0.015, 0.6271, 0.4575], ["B", "4c", 0.1159, 0.9802, 0.4974], ["O", "2a", 0, 0, 0.622], ["O", "2b", 0, 0.5, 0.3675], ["O", "4c", 0.0212, 0.6411, 0.7533], ["O", "4c", 0.0861, 0.2981, 0.3336], ["O", "4c", 0.1306, 0.672, 0.3158], ["O", "4c", 0.1346, 0.0234, 0.2424], ["O", "4c", 0.198, 0.9158, 0.6453], ["O", "4c", 0.2, 0.175, 0.8443]], "relaxed_in": "r²SCAN", "starting_structure": "a measured one from the Crystallography Open Database"}, "values": {"band_gap_by_r²SCAN0_in_eV": 4.69}, "notes_on_the_results": {"notes": ["Band gap (r²SCAN0): 4.69 eV, indirect, from Γ to the zone-boundary point k = (0, 0, 0.5). The least direct gap is 4.93 eV, at the zone-boundary point k = (0, 0, 0.5). Spin–orbit coupling, which is left out, may narrow this gap. In our tests on 266 insulators with bismuth, pooled over methods from PBE and r²SCAN to hybrids and G₀W₀, it took 0.45 eV off the gap in the median, and up to 1.7. r²SCAN's own gap is 2.96 eV, and its least direct gap is 3.15 eV. Here k is in the reciprocal axes of the conventional cell."]}, "run_times": {"this_calculation": ["r²SCAN0 single point with band energies (48 atoms, 20 k-points, bands at 6 k-points): 6.8 min on 32 vCPUs (AMD EPYC)."]}}